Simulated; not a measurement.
{"formula": "ZnPt2Se3", "space_group": "P-3m1", "property": "band gap", "method": {"name": "HSE06, without phonons or spin–orbit coupling, but for the values that name the coupling", "program": "dft", "known_error": "In our tests HSE06 closed several narrow gaps, of up to 0.3 eV, and an optical one of 0.75 eV. A zero can also be false where the real crystal has a lower symmetry."}, "notes": ["The calculation keeps the crystal's symmetry, so it could miss a gap that needs orbitals or charges to order, or atoms to pair."], "structure": {"cell": {"a": 7.399, "c": 5.007}, "sites": [["Zn", "2d", "1/3", "2/3", 0.3243], ["Pt", "1a", 0, 0, 0], ["Pt", "3e", 0.5, 0, 0], ["Se", "6i", 0.1741, 0.8259, 0.7427]], "relaxed_in": "r²SCAN", "starting_structure": "a calculated one from the Alexandria database"}, "values": {"band_gap_eV": 0.0, "band_gap_with_spin_orbit_eV": 0.0}, "ground_state": {"method": "r²SCAN", "program": "dft", "energy_above_hull_meV_per_atom": 102, "band_gap_eV": 0.0, "band_gap_with_spin_orbit_eV": 0.0, "magnetic_order": "none"}, "notes_on_the_results": {"notes": ["The valence and conduction bands overlap, by at least 0.66 eV.", "When HSE06 is made self-consistent with spin–orbit coupling, any gap is still under 0.05 eV."]}, "run_times": {"this_property": ["HSE06 single point with band energies (12 atoms, 72 k-points, bands at 6 k-points): 81 s on 16 vCPUs (Intel Xeon).", "HSE06 single point (12 atoms, 72 k-points): 26 s on 16 vCPUs (Intel Xeon).", "HSE06+SOC single point with band energies (12 atoms, 72 k-points, bands at 1 k-point): 7.2 min on 32 vCPUs (Intel Xeon).", "Together these used 4.3 vCPU-hours."]}}